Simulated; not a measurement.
{"formula": "LaCuSi2", "space_group": "Cmcm", "property": "relaxed structure and formation energy", "method": {"name": "r²SCAN", "program": "dft", "known_error": "On alloys and other crystals with few anions or none in our tests, it missed measured formation enthalpies by 0.05 eV per atom and volumes by 1.5% on average. Its competing phases and elements may have used one too. Put on one zero, their energies agreed within 0.13 meV per atom in nine of ten, but about one magnetic run in fifty ended in another state."}, "notes": ["A learned potential took the relaxation's first steps, and DFT finished it. No distortion of lower symmetry was looked for, except any that an order of spins or orbitals brings, so the crystal may be unstable against one.", "The hull is built from a list of measured and predicted phases of these elements, in the same method. Most of those were relaxed by a learned potential and then loosely by DFT, which in a few left the potential's cell as it was.", "In our tests the cohesive energies of 22 transition metals missed by 0.4 eV per atom on average, and a compound carries its elements' errors in proportion.", "The states at the Fermi level are averaged over about 0.1 eV.", "A label such as Si1 counts that element's sites, in the structure's order.", "The formation energy is relative to double hcp La, fcc Cu and diamond Si."], "values": {"formation_energy_eV_per_atom": -0.659, "energy_above_hull_meV_per_atom": 3, "cohesive_energy_eV_per_atom": 4.95, "band_gap_eV": 0.0, "states_at_fermi_level_per_eV_per_atom": 0.25, "unenhanced_sommerfeld_coefficient_mJ_per_K2_per_mol_of_atoms": 0.6, "density_g_per_cm3": 5.75, "volume_Å3_per_atom": 18.67, "magnetic_order": "none", "dimensions_of_bonding": 3, "is_polar": false, "nearest_neighbours_Å": {"Si–Si": 2.39, "Cu–Si": 2.42, "La–Si": 3.18}, "neighbours": {"La": "10 Si (2 at 3.18, 4 at 3.21 and 4 at 3.23 Å) and 4 Cu (2 at 3.19 and 2 at 3.24 Å) [1 more Si at 3.63 Å]", "Cu": "4 Si (2 at 2.42 and 2 at 2.44 Å), 4 Cu at 2.99 Å and 4 La (2 at 3.19 and 2 at 3.24 Å)", "Si1": "1 Si at 2.39 Å, 4 Cu (2 at 2.42 and 2 at 2.44 Å) and 4 La at 3.23 Å [1 more La at 3.63 Å]", "Si2": "3 Si (1 at 2.39 and 2 at 2.40 Å) and 6 La (2 at 3.18 and 4 at 3.21 Å)"}, "lowest_mixture_of_other_formulas": [{"formula": "La2CuSi3", "space_group": "Fmmm", "share_of_atoms": 0.5, "formation_energy_eV_per_atom": -0.811, "structure_is_from": "Alexandria"}, {"formula": "LaCu2Si2", "space_group": "I4/mmm", "share_of_atoms": 0.417, "formation_energy_eV_per_atom": -0.615, "structure_is_from": "the Materials Project"}, {"formula": "Si", "share_of_atoms": 0.083}], "energy_above_that_mixture_meV_per_atom": 3}, "structure": {"cell": {"a": 4.27, "b": 16.742, "c": 4.178}, "sites": [["La", "4c", 0, 0.1051, 0.25], ["Cu", "4c", 0, 0.751, 0.25], ["Si", "4c", 0, 0.3218, 0.25], ["Si", "4c", 0, 0.4647, 0.25]], "relaxed_in": "r²SCAN", "before_relaxation": {"source": "a guess, made by putting other elements into another crystal's structure, and relaxing or resizing it with learned potentials", "space_group": "Cmcm", "cell": {"a": 4.237, "b": 16.917, "c": 4.139}, "sites": [["La", "4c", 0, 0.1045, 0.25], ["Cu", "4c", 0, 0.7507, 0.25], ["Si", "4c", 0, 0.3226, 0.25], ["Si", "4c", 0, 0.4641, 0.25]]}}, "notes_on_the_results": {"notes": ["Another structure of this formula, one built by analogy with a form of LaCuGe₂, in space group Cmcm too but with its atoms arranged differently, lies 12 meV per atom above the crystal.", "The relaxed crystal is itself among the listed phases, one built by analogy with a form of EuCuSi₂.", "No lower state came from starting with parallel spins.", "Its electrons could fill whole bands, but these overlap the next by at least 1.03 eV."]}, "run_times": {"relaxation_and_ground_state": ["The learned potential PET-MAD, first guess at the structure, which DFT may not use (8 atoms): 9 s on 4 vCPUs (Intel Xeon).", "r²SCAN single point, 5 runs (8 atoms): from 6 s (280 k-points, light settings) to 19 s (280 k-points, spin-polarised, light settings) on 4 vCPUs (AMD EPYC), summing to 62 s.", "r²SCAN relaxation, 2 runs (8 atoms): 9 s (270 k-points, 5 steps) and 18 s (576 k-points, 4 steps) on 16 vCPUs (AMD EPYC).", "r²SCAN single point with band energies (8 atoms, 320 k-points, bands at 262 k-points): 8 s on 16 vCPUs (AMD EPYC).", "Together these used 14 vCPU-minutes."]}}